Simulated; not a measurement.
{"step": "Mo((CH3)3CN)2(N(CH3)2)* → Mo((CH3)3CN)(N(CH3)2)* + (CH3)3CN*", "face": "Mo₃Si(110)", "about": "Part of a network of reactions for the thermal atomic layer deposition of Mo3Si on itself. The slab was cut from the crystal at rev-vdW-DF2's lattice (a = 4.891 Å), and is 6.7 Å thick, with its lowest 44% of atoms held and Si outermost. In rev-vdW-DF2 it had the lowest surface energy of 15 endings of 5 low-index faces that aren't polar, each in its smallest cell, at chemical potentials midway between those of the film's equilibria with its two neighbouring solids. In rev-vdW-DF2's tests of this slab with Cl, CO and an adatom, a finer k-mesh than the energies' moved an energy of adsorption by up to 0.008 eV (0.5%), a wider cell (where the site was the same) by 0.005 eV (0.3%), and more held layers by 0.05 eV (3.1%), where the percentages are of those energies' mean size.", "method": "Plane-wave PAW DFT in our DFT code. rev-vdW-DF2 made the structures and vibrations, from starts that learned potentials proposed, and r²SCAN+rVV10, optB88-vdW and RPBE are single points on those structures. optB88-vdW is close kin to rev-vdW-DF2, so their agreement shows little, and RPBE has no dispersion, so it binds large fragments too weakly. A star marks what is adsorbed. Each fragment is alone in its cell on a clean face, where a film that grows is crowded and rough. Energies are electronic, with no zero-point energy unless they say so. The slab is Mo72Si36, with its lowest 48 atoms held, in a cell of 2.03 nm² by 25 Å, with a dipole correction. Its k-mesh is 2×2 shifted for structures and 2×2 shifted for energies, which are extrapolated from a Gaussian smearing of 0.2 eV. Each energy had a search for lower electronic states. rev-vdW-DF2's also tested for a magnet, and the other methods have spin only where it found one. Wavenumbers are with the slab held still, so by the reduced mass the stretch of a bond to one of its atoms is too low, by up to about half where that atom is much the lighter. Reactants and products are each at their lowest found, and apart, from runs that aren't among those timed here. Atoms count as bonded within 1.22 times the sum of their covalent radii plus 0.1 Å, and hollows of different stacking aren't told apart.", "search": "The learned potential PET-MAD began 18 scans and 40 guesses with the bonds half made, and refined the lowest, which it also tried at 24 other places. Another learned potential climbed from 32 copies of the lowest tops. DFT tried 4 of the lowest paths, and a lower one may exist. Moves between sites and conformers are taken to be faster than the step. One calculator jumped between all these structures, which is the likely cause of any warning on its trajectory's energy.", "known_errors": ["Against 15 barriers of small molecules on Ru, Rh, Ir and NiAl, derived from measurements (three are those of functionals that match molecular beams, one of them RPBE), the mean absolute error was 0.41 eV (46% of the mean size) in rev-vdW-DF2, 0.50 (55%) in r²SCAN+rVV10, 0.35 (39%) in optB88-vdW and 0.16 (18%) in RPBE. On average rev-vdW-DF2 put the 7 from the gas 0.56 eV (77%) too low, the 5 splittings on the surface 0.29 eV (31%) too low and the 3 recombinations 0.28 eV (22%) too high. In rev-vdW-DF2, 29 differences between them of over 0.2 eV (0.87 on average) were 58% off, and 86% had the right sign. So rev-vdW-DF2 missed our pass mark (0.2 eV and 25%, with differences under 50% off and 85% right in sign). RPBE met it. Trends between faces are barely tested. No measured case had a halogen, a precursor or a large ligand, or was on Mo or a silicide.", "In all 26 whole reactions that were checked against tabulated enthalpies (of metal halides, carbonyls and RuO₄), all four methods put the way from the gaseous precursor to the film too far uphill, by a mean 1.6 to 1.9 eV a molecule (47% to 57% of the mean size). Their spread doesn't show this error, and how it's shared among the steps is unknown.", "A random 162 steps were searched again on PET-MAD alone, about three times as hard and from another seed. In rev-vdW-DF2 its top was over 0.1 eV lower (about 14% of a typical barrier) in 24, and that much higher in 11. Only 10 of the lower ones were converged saddles that lead to the products, and those were at most 0.5 eV lower.", "As a test of the program alone, VASP made r²SCAN+rVV10 single points on the same structures for 1099 steps of smaller fragments without spin. Its barriers differed from our DFT code's by a mean 0.004 eV (0.6% of their mean size), and by at most 0.03."], "outcome": "The top is a saddle that was converged on DFT's forces, with a negative curvature along its mode. DFT relaxations from its two sides gave the structures before and after it. Those could stop at 0.05 eV/Å, so either may be a shelf and no true minimum.", "top_above_the_reactants_eV": {"rev-vdW-DF2": 0.81, "r²SCAN+rVV10": 0.91, "optB88-vdW": 0.83, "RPBE": 0.99, "range": "0.18 eV, 20% of their mean size (0.10 eV without RPBE)"}, "reaction_energy_eV": {"rev-vdW-DF2": -0.65, "r²SCAN+rVV10": -0.54, "optB88-vdW": -0.58, "RPBE": -0.49, "range": "0.16 eV, 28% of their mean size (0.11 eV without RPBE)", "signs": "agree"}, "rates": {"about": "By transition-state theory, at kT/h over the highest in free energy of the top and the two sides, with no tunnelling, diffusion or count of equivalent paths. Where two fragments meet, a constant is per site, and is to be multiplied by both coverages. The adsorbate's atoms vibrate harmonically on a rigid slab, with imaginary modes and those under 50 cm⁻¹ raised to that, which understates the entropy of what is loosely bound.", "°C": [200, 300, 400], "forward": {"rev-vdW-DF2_zero_point_change_to_the_top_eV": -0.01, "rev-vdW-DF2_prefactor_over_the_top_at_300_°C_per_s": "1.7e+12", "log10_rate_constant_per_s": {"rev-vdW-DF2": [3.6, 5.1, 6.2], "r²SCAN+rVV10": [2.6, 4.3, 5.5], "optB88-vdW": [3.4, 5.0, 6.1], "RPBE": [1.8, 3.6, 4.9], "range": [1.8, 1.5, 1.3], "range_without_RPBE": [1.0, 0.8, 0.7]}}, "backward": {"rev-vdW-DF2_zero_point_change_to_the_top_eV": 0.02, "rev-vdW-DF2_prefactor_over_the_top_at_300_°C_per_s": "1.3e+12", "log10_rate_constant_per_s": {"rev-vdW-DF2": [-3.7, -0.9, 1.0], "r²SCAN+rVV10": [-3.6, -0.8, 1.1], "optB88-vdW": [-3.2, -0.5, 1.4], "RPBE": [-3.8, -1.1, 0.9], "range": [0.6, 0.6, 0.5], "range_without_RPBE": [0.5, 0.4, 0.4]}}}, "in_rev-vdW-DF2": {"apart": {"Mo((CH3)3CN)2(N(CH3)2)*": "Mo to 2 Mo and 2 Si; N to 1 Si (×2)", "Mo((CH3)3CN)(N(CH3)2)*": "Mo to 3 Mo and 3 Si; N to 1 Si (×2)", "(CH3)3CN*": "N to 2 Mo and 1 Si"}, "along_the_path": {"before": {"eV_against_the_top_on_the_structures_mesh": -0.62, "parting_Mo1–N29_Å": 1.97, "bonded": "Mo to 3 Mo and 3 Si; N to 1 Si (×2)"}, "top": {"eV_against_the_top_on_the_structures_mesh": 0.0, "parting_Mo1–N29_Å": 2.81, "bonded": "Mo to 3 Mo and 2 Si; N to 1 Mo and 1 Si; N to 1 Si"}, "after": {"eV_against_the_top_on_the_structures_mesh": -0.8, "parting_Mo1–N29_Å": 3.77, "bonded": "Mo to 3 Mo and 3 Si; N to 2 Mo and 1 Si; N to 1 Si"}}, "at_the_top": {"bonds_to_the_slab_Å": {"Mo1–Si(s)": [2.57, 2.76], "Mo1–Mo(s)": [2.65, 3.01, 3.21], "N29–Si(s)": [1.79], "N29–Mo(s)": [2.15], "N34–Si(s)": [1.89]}, "own_bonds_Å": {"C2–C6": 1.54, "C6–C7": 1.54, "C6–C11": 1.54, "Mo1–N15": 1.75, "C6–N15": 1.45, "C16–C20": 1.53, "C20–C21": 1.54, "C20–C25": 1.53, "C20–N29": 1.51, "Mo1–N34": 2.21, "C30–N34": 1.48, "N34–C35": 1.49}, "bader_charge_e": -1.27, "bader_charges_e": {"Mo1": 1.11, "C2": 0.03, "C6": 0.38, "C7": 0.02, "C11": 0.02, "N15": -1.01, "C16": 0.03, "C20": 0.33, "C21": -0.01, "C25": 0.01, "N29": -1.46, "C30": 0.3, "N34": -1.33, "C35": 0.29}, "work_function_eV": {"clean": 4.7, "with_it": 3.95}, "d_band_centre_of_the_bonded_atoms_when_clean_eV": -0.34, "largest_move_of_a_slab_atom_Å": 0.19, "wavenumbers_cm-1": "92i 37 54 66 74 85 93 117 119 134 154 173 177 198 204 212 227 252 260 266 268 278 282 288 302 322 345 352 353 359 367 391 435 444 489 494 506 518 541 554 769 785 866 890 895 899 900 903 930 935 1004 1005 1006 1007 1015 1072 1104 1108 1131 1137 1177 1189 1190 1192 1200 1203 1334 1337 1338 1341 1366 1371 1379 1402 1405 1414 1415 1419 1421 1424 1427 1429 1436 1436 1439 1442 1443 1449 1458 1465 2885 2892 2907 2933 2934 2940 2941 2947 2967 2973 2987 2994 2999 3000 3008 3010 3014 3017 3019 3026 3027 3030 3034 3041", "structure_Å": "Mo1 0.00 0.00 1.23; C2 0.37 -1.46 4.93; H3 0.35 -2.21 5.75; H4 1.35 -0.96 4.94; H5 -0.41 -0.71 5.13; C6 0.12 -2.17 3.58; C7 1.23 -3.19 3.31; H8 1.25 -3.95 4.10; H9 1.06 -3.70 2.35; H10 2.22 -2.70 3.26; C11 -1.26 -2.86 3.61; H12 -1.46 -3.36 2.66; H13 -1.28 -3.61 4.42; H14 -2.06 -2.12 3.80; N15 0.12 -1.15 2.56; C16 1.88 2.15 3.71; H17 1.58 3.18 3.49; H18 0.99 1.50 3.72; H19 2.33 2.13 4.71; C20 2.89 1.65 2.67; C21 3.30 0.22 3.03; H22 3.66 0.19 4.07; H23 2.45 -0.47 2.94; H24 4.11 -0.14 2.38; C25 4.13 2.53 2.77; H26 3.92 3.58 2.54; H27 4.93 2.18 2.10; H28 4.53 2.47 3.80; N29 2.23 1.71 1.31; C30 -1.01 2.88 2.47; H31 -0.77 2.79 3.54; H32 -1.85 3.59 2.36; H33 -0.14 3.28 1.93; N34 -1.40 1.57 1.93; C35 -2.44 0.99 2.81; H36 -2.82 0.05 2.38; H37 -2.01 0.78 3.80; H38 -3.28 1.70 2.92; Mo(s) 0.19 1.09 -1.57; Mo(s) 1.01 -1.25 -1.54; Mo(s) -1.73 -0.88 -0.57; Si(s) 2.29 0.37 0.12; Si(s) -1.93 1.63 0.12; Mo(s) 2.11 2.97 -0.42"}}, "notes": ["Whatever has over nine atoms other than H is in a wider cell than the rest. Each energy is taken against its own cell's clean slab."], "run_times": ["a search for a fragment's poses with the learned potential PET-MAD (146 atoms): 967 s on 16 vCPUs (AMD EPYC).", "a search for a step's saddles with the learned potential PET-MAD (146 atoms): 1,185 s on 16 vCPUs (AMD EPYC).", "rev-vdW-DF2 search for a saddle and its ends in our DFT code, with the learned potential PET-MAD choosing the steps, 2 runs (146 atoms): 2,061 to 2,529 s each on 16 vCPUs (Intel Xeon).", "rev-vdW-DF2 relaxation of a slab in our DFT code (108 atoms): 55 s on 16 vCPUs (AMD EPYC).", "rev-vdW-DF2 single point on a slab in our DFT code, with a search for lower electronic states, 3 runs (108 to 146 atoms): 33 to 316 s each on 16 vCPUs (AMD EPYC).", "r²SCAN+rVV10 single point on a slab in our DFT code, with a search for lower electronic states, 2 runs (108 to 146 atoms): 122 to 714 s each on 16 vCPUs (AMD EPYC, Intel Xeon).", "optB88-vdW single point on a slab in our DFT code, with a search for lower electronic states, 2 runs (108 to 146 atoms): 48 to 72 s each on 16 vCPUs (AMD EPYC).", "RPBE single point on a slab in our DFT code, with a search for lower electronic states, 2 runs (108 to 146 atoms): 31 to 198 s each on 16 vCPUs (AMD EPYC, Intel Xeon).", "searches for saddles and their ends with a learned potential, and not DFT (146 atoms): 21 s on one shared H100.", "rev-vdW-DF2 force constants of an adsorbate by finite differences in our DFT code, 7 runs (146 atoms): 1,062 to 3,096 s each on 16 vCPUs (AMD EPYC, Intel Xeon)."]}